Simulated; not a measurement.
{"title": "Selective deposition: the packing of a layer of acetone on bare Mo(110)", "series": [{"series": "Selective deposition: a layer of acetone on each surface", "what_changes": "the surface"}, {"series": "Selective deposition: a layer of each inhibitor on bare Mo(110)", "what_changes": "the inhibitor"}], "layer": "a layer of C₃H₅O from acetone, held by C–Mo and O–Mo bonds", "equation": "acetone → C₃H₅O* + ½ H₂", "notation": "A star marks what is bound to the surface.", "method": {"slab": "The slab was cut from the bulk crystal, with 4 atomic layers. The lowest 2 are held at the bulk's places. Its pattern was then repeated in a wider cell. For this record DFT relaxed all but the 44 held atoms of the slab's 88 (Mo₈₈), in a periodic cell of 12.96 by 13.34 Å at 117° (1.54 nm²) that is 25 Å high.", "dft": "Plane-wave PAW DFT, with a cutoff of 540 eV (around which the plane waves fade out), a 2×2 mesh of k-points shifted from Γ by 0.5 and 0.5 of a step, Gaussian smearing of 0.2 eV and a dipole correction. Each gas is one molecule in a box, at the same cutoff. Structures were converged on r²SCAN+rVV10's own forces, nearly always to 0.04 eV/Å, and to 0.1 unless a doubt says otherwise, by our optimiser, in which a learned potential only chooses the next point. Each energy is then a single point with a search for lower electronic states, magnetic ones included. The values in optB88-vdW, rev-vdW-DF2 and RPBE are such single points on r²SCAN+rVV10's structures, and not those methods' own minima or saddles. RPBE has no dispersion term, so can put a state that dispersion binds, as it does a large adsorbed molecule, far too high.", "form": "Its form is the product of a first reaction on the clean face: scission of one of its C–H bonds. Our rule on r²SCAN+rVV10's rates picked it as the likeliest to last, of the forms that were calculated. The hydrogen that it leaves on the face is taken to go as H₂, with no barrier calculated. The fragment may well go on to lose more, which this layer leaves out.", "search": "Molecules were added one at a time, from 789 starts in all, which the potential PET-MAD (PET-MAD-S 1.6, learned from r²SCAN without spin), with D3(BJ) added, relaxed and ranked. The molecules could change their sites, and evenly spaced starts were tried too. The best were also annealed from 450 K with a second learned potential. At each listed coverage DFT took a few steps from the best few of each search, and relaxed the lowest. A lower packing may exist."}, "known_errors": ["This method's transition states missed our check against measurements: r²SCAN+rVV10 put 18 of 19, mostly of small molecules on silicon and metals, lower against the gas than experiments do, and was off by 0.38 eV on average (76% of their mean size, or 3.7 decades in a rate at 250 °C), and rev-vdW-DF2 by 0.30 eV (59%). A second check judged r²SCAN+rVV10's mean errors by pass marks that we fixed beforehand. Its measurements are mostly of small molecules, and its desorptions mostly of weakly bound ones, near 200 K. The 55 free-energy barriers to desorption from metals were 22% off, mostly too high, which passes, but is no better than guessing one value for all (rev-vdW-DF2 was 30% off, mostly too low, and misses). Without Au and Ag r²SCAN+rVV10's error is 32%, which would miss. The 31 on bare oxides and graphite were 18% off, which passes (rev-vdW-DF2 was 29% off, and misses). The 20 prefactors of desorption were 1.5 decades off, mostly too high, which only just passes, but is no better than guessing one value for all. The 16 free-energy barriers to a first reaction on metals were 26% off, mostly too low, which misses (rev-vdW-DF2 was 26% off, mostly too low, and misses). The 14 free-energy barriers to a layer's decomposition on metals were 51% off, mostly too high, which misses, and is no better than guessing one value for all (rev-vdW-DF2 was 50% off, and misses). The worst was four times too high, in a perfect layer that left its fragments no free site, and 3 more layers gave no value. The 10 chances that a precursor reacts at a collision were 4.2 decades off, too high in 8, which misses, and is no better than guessing one value for all (rev-vdW-DF2 was 4.0 decades off, too high in 8, and misses). About half of those references are our estimates from the dose that saturates a face, whereas the calculation is for its best site. The 12 chances that H₂ or CH₄ reacts at a collision with a metal were 1.6 decades off, too high in 12, which passes (rev-vdW-DF2 was 1.0 decades off, too high in 10, and passes). The 43 full layers' densities were 27% off, which misses. On metals the outcome was right for 42 of 43 molecules that react on heating, and 18 of 27 that leave whole, which misses. Another 5 of its slowest cases hadn't ended. No rate was checked for a precursor of Mo, Ru or Hf, on a native oxide, or for any precursor on a layer.", "Of 30 random early layers that were searched again, twice as hard and from another seed, 28 (nine on conductors) were compared in r²SCAN+rVV10, as the other two had since been given another form. The full layer's count changed in 10 (36%), by one molecule in seven and by two in three, so its density is rough. At the same coverage the mean energy of adding moved by 0.05 eV on average (4% of its mean size), either way. The first molecule's moved by over 0.1 eV in five, and by 0.69 eV (32%) at most.", "Every molecule takes one form, that of the first on the clean face, and counts only if it lies about as close to the face as that. Later reactions, such as further bonds to the face or cross-links, are left out, as are the barriers to adding each molecule. The cell holds a whole number of molecules, so the density comes in steps of 0.65 per nm². A real layer has disorder and gaps that so small a cell can't show.", "Energies are electronic ones, extrapolated to no smearing, with no zero-point, thermal or entropy terms and no spin–orbit coupling. They hold for this slab and coverage, and the slab's size wasn't varied for this case.", "These are calculated steps on ideal slabs, and no forecast of whether or where a film grows, even where the methods agree. A rule that we built on such steps called 22 of 50 published cases of selective deposition rightly (44%), where always saying “no selectivity” gets 25."], "coverages": {"about": "An energy of adding is the equation's, for each molecule that was added since the row before, and is negative where that is favourable. Heights are those of each molecule's top atom above the clean face's four highest heavy atoms. The hidden share and the widest opening (a circle's diameter) are of the molecules' van der Waals spheres, seen from straight above. The spacing is the mean distance to the nearest molecule's foot. Charges are Bader's, for each molecule's largest fragment. All but the energies are r²SCAN+rVV10's.", "in_order": [{"molecules": 0, "per_nm2": 0.0, "dipole_e_Å": 0.1, "work_function_eV": 4.76}, {"molecules": 1, "per_nm2": 0.7, "energy_of_adding_eV": {"r²SCAN+rVV10": -2.11, "rev-vdW-DF2": -1.96, "optB88-vdW": -1.9, "RPBE": -0.72}, "bonds_to_the_face": {"C–Mo": {"for_each_molecule": 4.0, "mean_Å": 2.44}, "O–Mo": {"for_each_molecule": 2.0, "mean_Å": 2.15}}, "heights_Å": [4.1], "spacing_Å": 13.0, "hidden_share": 0.16, "widest_opening_Å": 9.6, "charge_e": -1.06, "dipole_e_Å": 0.41, "work_function_eV": 4.39}, {"molecules": 2, "per_nm2": 1.3, "bonds_to_the_face": {"C–Mo": {"for_each_molecule": 3.5, "mean_Å": 2.4}, "O–Mo": {"for_each_molecule": 2.0, "mean_Å": 2.16}}, "heights_Å": [4.1, 4.2], "spacing_Å": 5.3, "hidden_share": 0.32, "widest_opening_Å": 7.3, "charge_e": -1.08, "dipole_e_Å": 0.65, "work_function_eV": 4.1}, {"molecules": 3, "per_nm2": 2.0, "bonds_to_the_face": {"C–Mo": {"for_each_molecule": 3.3, "mean_Å": 2.38}, "O–Mo": {"for_each_molecule": 2.0, "mean_Å": 2.15}}, "heights_Å": [4.1, 4.1, 4.2], "spacing_Å": 5.3, "hidden_share": 0.47, "widest_opening_Å": 7.0, "charge_e": -1.11, "dipole_e_Å": 0.86, "work_function_eV": 3.85}, {"molecules": 4, "per_nm2": 2.6, "bonds_to_the_face": {"C–Mo": {"for_each_molecule": 3.5, "mean_Å": 2.39}, "O–Mo": {"for_each_molecule": 2.0, "mean_Å": 2.15}}, "heights_Å": [4.1, 4.1, 4.1, 4.2], "spacing_Å": 5.2, "hidden_share": 0.63, "widest_opening_Å": 3.9, "charge_e": -1.13, "dipole_e_Å": 1.01, "work_function_eV": 3.66}, {"molecules": 5, "per_nm2": 3.3, "bonds_to_the_face": {"C–Mo": {"for_each_molecule": 3.6, "mean_Å": 2.39}, "O–Mo": {"for_each_molecule": 2.0, "mean_Å": 2.16}}, "heights_Å": [4.1, 4.1, 4.1, 4.2, 4.2], "spacing_Å": 4.6, "hidden_share": 0.77, "widest_opening_Å": 2.7, "charge_e": -1.13, "dipole_e_Å": 1.13, "work_function_eV": 3.51}, {"molecules": 6, "per_nm2": 3.9, "bonds_to_the_face": {"C–Mo": {"for_each_molecule": 3.3, "mean_Å": 2.35}, "O–Mo": {"for_each_molecule": 2.3, "mean_Å": 2.18}}, "heights_Å": [4.1, 4.1, 4.2, 4.2, 4.2, 4.2], "spacing_Å": 4.2, "hidden_share": 0.87, "widest_opening_Å": 1.3, "charge_e": -1.14, "dipole_e_Å": 1.33, "work_function_eV": 3.27}, {"molecules": 7, "per_nm2": 4.6, "is": "the full layer", "bonds_to_the_face": {"C–Mo": {"for_each_molecule": 3.4, "mean_Å": 2.35}, "O–Mo": {"for_each_molecule": 2.3, "mean_Å": 2.17}}, "heights_Å": [4.1, 4.1, 4.1, 4.2, 4.2, 4.3, 4.3], "spacing_Å": 4.0, "hidden_share": 0.95, "widest_opening_Å": 1.4, "charge_e": -1.16, "dipole_e_Å": 1.37, "work_function_eV": 3.22}, {"molecules": 8, "per_nm2": 5.2, "is": "one more than the full layer", "bonds_to_the_face": {"C–Mo": {"for_each_molecule": 2.5, "mean_Å": 2.38}, "O–Mo": {"for_each_molecule": 2.1, "mean_Å": 2.16}}, "heights_Å": [4.0, 4.1, 4.1, 4.1, 4.1, 4.2, 5.0, 5.0], "spacing_Å": 3.6, "hidden_share": 0.98, "widest_opening_Å": 0.6, "charge_e": -1.0, "dipole_e_Å": 1.3, "work_function_eV": 3.31}]}, "full_layer": {"criterion": "By our own criterion the layer is full once further molecules would each gain over 1.8 eV less than the first, on average. That is, roughly and within bounds of our own, how much more weakly a molecule could bind and still be taken up and stay at 200 °C.", "molecules": 7, "per_nm2": 4.6, "count_by_each_method_among_the_listed_coverages": {"r²SCAN+rVV10": 7, "rev-vdW-DF2": 7, "optB88-vdW": 8, "RPBE": 6}}, "values": [{"quantity": "the energy of adding the first molecule", "eV": {"r²SCAN+rVV10": -2.11, "rev-vdW-DF2": -1.96, "optB88-vdW": -1.9, "RPBE": -0.72}, "agreement": "The slab's 3 methods with dispersion agree on the sign, and span 0.21 eV, or 10% of r²SCAN+rVV10's value. RPBE, without dispersion, has the same sign as r²SCAN+rVV10."}, {"quantity": "the mean energy of adding a molecule, up to the full layer", "eV": {"r²SCAN+rVV10": -1.77, "rev-vdW-DF2": -1.59, "optB88-vdW": -1.56, "RPBE": -0.14}, "agreement": "The slab's 3 methods with dispersion agree on the sign, and span 0.21 eV, or 12% of r²SCAN+rVV10's value. RPBE, without dispersion, has the same sign as r²SCAN+rVV10."}], "notes": ["On a 3×3 mesh of k-points, r²SCAN+rVV10 moves the first molecule's energy by -0.01 eV (1%).", "On a 3×3 mesh of k-points, r²SCAN+rVV10 moves the full layer's mean energy by +0.00 eV (0%)."], "structure": {"about": "The full layer as r²SCAN+rVV10 relaxed it, in Å, without the hydrogens on carbon. The vacuum lies along +z.", "cell_in_the_plane": [[12.96, 0.0], [-6.1, 11.86]], "molecules": ["C 7.45 7.13 14.46; C 6.49 6.09 14.74; C 5.78 5.98 16.04; O 6.81 4.89 14.07", "C 3.40 10.69 14.46; C 3.77 9.31 14.80; C 3.31 8.71 16.09; O 5.03 8.92 14.41", "C 9.64 4.21 14.59; C 8.88 2.95 14.66; C 7.96 2.71 15.83; O 9.53 1.80 14.29", "C 1.97 5.99 14.49; C 1.04 4.90 14.74; C 0.24 4.70 15.98; O 1.46 3.72 14.07", "C -0.03 10.25 14.54; C -0.91 9.10 14.65; C -1.94 9.05 15.75; O -0.30 7.88 14.40", "C 4.31 3.12 14.61; C 3.64 1.81 14.75; C 2.97 1.59 16.09; O 4.37 0.73 14.34", "C 0.19 0.87 14.59; C 0.65 -0.56 14.62; C 0.29 -1.29 15.89; O 2.02 -0.74 14.32"], "atoms_of_the_face_that_they_are_bonded_to": "Mo 6.12 6.48 12.65; Mo 4.18 11.38 12.47; Mo 3.78 8.52 12.74; Mo 3.41 6.04 12.58; Mo 8.05 1.66 12.69; Mo 1.55 10.75 12.70; Mo 1.12 8.02 12.67; Mo 0.72 5.32 12.67; Mo 5.61 3.78 12.67; Mo 5.45 1.13 12.55; Mo -1.08 10.18 12.54; Mo -1.50 7.52 12.70; Mo -1.96 4.89 12.66; Mo 3.10 3.13 12.75; Mo 2.85 0.56 12.81; Mo -3.87 9.76 12.66; Mo 8.82 7.18 12.59; Mo 8.42 4.27 12.71; Mo 0.32 2.57 12.66; Mo -0.09 -0.01 12.58; Mo 6.40 9.29 12.76; Mo 10.69 2.15 12.51"}, "run_times": ["search for a layer's packing with the learned potential PET-MAD and D3(BJ), 11 runs (97 to 187 atoms): 215 to 988 s each on 32 vCPUs (AMD EPYC).", "r²SCAN+rVV10 relaxation, with the learned potential PET-MAD choosing the steps, 4 runs (88 to 142 atoms): 86 to 761 s each on 16 vCPUs (AMD EPYC, Intel Xeon).", "r²SCAN+rVV10 single point, with a search for lower electronic states, 14 runs (88 to 178 atoms): 847 to 3,592 s each on 16 vCPUs (AMD EPYC, Intel Xeon).", "anneals by molecular dynamics, and relaxations with a learned potential, and not DFT, 10 runs (97 to 178 atoms): 113 to 194 s each on one shared H100.", "r²SCAN+rVV10 start of a relaxation, with the learned potential PET-MAD choosing the steps, 50 runs (97 to 178 atoms): 137 to 1,975 s each on 16 vCPUs (AMD EPYC, Intel Xeon).", "r²SCAN+rVV10 relaxation of a molecule in the DFT code, with the learned potential PET-MAD choosing the steps, 2 runs (2 to 10 atoms): 11 to 42 s each on 8 vCPUs (AMD EPYC, Intel Xeon).", "r²SCAN+rVV10 single point of a molecule in the DFT code, with a search for lower electronic states, 2 runs (2 to 10 atoms): 20 to 46 s each on 8 vCPUs (AMD EPYC, Intel Xeon).", "search for a layer's weakest molecule with the learned potential PET-MAD and D3(BJ) (151 atoms): 42 s on 16 vCPUs (AMD EPYC).", "rev-vdW-DF2 single point, with a search for lower electronic states, 10 runs (88 to 160 atoms): 415 to 1,547 s each on 16 vCPUs (AMD EPYC, Intel Xeon).", "optB88-vdW single point, with a search for lower electronic states, 10 runs (88 to 160 atoms): 546 to 1,468 s each on 16 vCPUs (AMD EPYC, Intel Xeon).", "RPBE single point, with a search for lower electronic states, 10 runs (88 to 160 atoms): 529 to 1,637 s each on 16 vCPUs (AMD EPYC, Intel Xeon).", "rev-vdW-DF2 single point of a molecule in the DFT code, with a search for lower electronic states, 2 runs (2 to 10 atoms): 18 to 22 s each on 8 vCPUs (AMD EPYC, Intel Xeon).", "optB88-vdW single point of a molecule in the DFT code, with a search for lower electronic states, 2 runs (2 to 10 atoms): 16 to 22 s each on 8 vCPUs (AMD EPYC, Intel Xeon).", "RPBE single point of a molecule in the DFT code, with a search for lower electronic states, 2 runs (2 to 10 atoms): 9 to 12 s each on 8 vCPUs (AMD EPYC, Intel Xeon).", "r²SCAN+rVV10 single point, with a search for lower electronic states, 2 runs (97 to 151 atoms): 1,625 to 1,841 s each on 32 vCPUs (Intel Xeon)."]}